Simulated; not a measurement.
{"step": "Pt(CH2CHCH2)2* → Pt(CH2CHCH2)* + CH2CHCH2*", "covered_by": "N(CH3)2*, 6 in the cell, or 3.8 a nm²", "face": "PtSi(011)", "about": "Part of a network of reactions for the thermal atomic layer deposition of PtSi on itself. The slab was cut from the crystal at rev-vdW-DF2's lattice (a = 5.657, b = 3.626, c = 5.967 Å), and is 8.2 Å thick, with its lowest 50% of atoms held and Si outermost. In rev-vdW-DF2 it had the lowest surface energy of 37 endings of 9 low-index faces that aren't polar, each in its smallest cell, at chemical potentials midway between those of the film's equilibria with its two neighbouring solids. In rev-vdW-DF2's tests of this slab with Cl, CO and an adatom, a finer k-mesh than the energies' moved an energy of adsorption by up to 0.02 eV (1.4%), and more held layers by 0.11 eV (9.7%), where the percentages are of those energies' mean size.", "method": "Plane-wave PAW DFT in our DFT code. rev-vdW-DF2 made the structures and vibrations, from starts that learned potentials proposed, and r²SCAN+rVV10, optB88-vdW and RPBE are single points on those structures. optB88-vdW is close kin to rev-vdW-DF2, so their agreement shows little. RPBE has no dispersion, so it binds large fragments too weakly, to the slab and to each other. A star marks what is adsorbed. Energies are electronic, with no zero-point energy unless they say so. PET-MAD ran with D3 dispersion. The slab is Pt48Si48, with its lowest 48 atoms held, in a cell of 1.58 nm² by 25 Å, with a dipole correction. Its k-mesh is 2×2 shifted for structures and 2×2 shifted for energies, which are extrapolated from a Gaussian smearing of 0.2 eV. Each energy had a search for lower electronic states. rev-vdW-DF2's also tested for a magnet, and the other methods have spin only where it found one. In a bond or a structure the slab's atoms are marked (s) and the layer's (l), and z is from the slab's highest atom under the layer alone. Atoms count as bonded within 1.22 times the sum of their covalent radii plus 0.1 Å, and hollows of different stacking aren't told apart. Wavenumbers are with the slab held still, so by the reduced mass the stretch of a bond to one of its atoms is too low, by up to about half where that atom is much the lighter. The layer is held still too, so the stretch of a heavy atom's bond to one of its light atoms can be several times too low. The layer's copies are spectators, and whatever the equation names is added to them. Every structure has that same count, which stay whole on the slab but are arranged anew, and its energy is taken against the layer alone, as its own search arranged it, which needn't be the lowest way. What is added can squeeze the spectators into the rest of a small cell, which can cost more than on a wide face at this coverage. Only a metal atom that is added, bare or in a complex, may bond to spectators, and not if one of its ligands is their like. Any other bond to one counts as another species, and so as another step. Whether such a layer would form, or last at a process's temperature, isn't tested here. Each reactant and product is at its lowest found, in a cell of its own with the whole layer. But Pt(CH2CHCH2)2* was sought by landing the free molecule, so a lower form may lie behind a barrier. A path may pass through such a form, and the values still count from the given one.", "the_layer_alone_in_rev-vdW-DF2": {"copies_by_their_bonds": {"N to 1 Si": 6}}, "search": "The learned potential PET-MAD began 32 scans, tried tops in 96 further arrangements of the spectators, and refined the lowest. DFT tried 2 of its lowest paths, and a lower one may exist. Moves between sites, of the spectators too, are taken to be faster than the step.", "known_errors": ["Against 15 barriers of small molecules on Ru, Rh, Ir and NiAl, derived from measurements (three are those of functionals that match molecular beams, one of them RPBE), the mean absolute error was 0.41 eV (46% of the mean size) in rev-vdW-DF2, 0.50 (55%) in r²SCAN+rVV10, 0.35 (39%) in optB88-vdW and 0.16 (18%) in RPBE. On average rev-vdW-DF2 put the 7 from the gas 0.56 eV (77%) too low, the 5 splittings on the surface 0.29 eV (31%) too low and the 3 recombinations 0.28 eV (22%) too high. In rev-vdW-DF2, 29 differences between them of over 0.2 eV (0.87 on average) were 58% off, and 86% had the right sign. So rev-vdW-DF2 missed our pass mark (0.2 eV and 25%, with differences under 50% off and 85% right in sign). RPBE met it. Trends between faces are barely tested. No measured case had a halogen, a precursor or a large ligand, or was on Mo or a silicide.", "In all 26 whole reactions that were checked against tabulated enthalpies (of metal halides, carbonyls and RuO₄), all four methods put the way from the gaseous precursor to the film too far uphill, by a mean 1.6 to 1.9 eV a molecule (47% to 57% of the mean size). Their spread doesn't show this error, and how it's shared among the steps is unknown.", "That check is of clean faces. Among spectators only two values were checked, water's binding among O on Ru and CO's barrier to burning among O on Rh (with 0.44 of a layer, against the measured 0.5), and the mean absolute error was 0.18 eV (20% of the mean size) in rev-vdW-DF2, 0.33 (37%) in r²SCAN+rVV10, 0.18 (21%) in optB88-vdW and 0.27 (30%) in RPBE. These are too few for a pass.", "A lower arrangement may exist. A fragment that is no step's reactant has seldom had such a start.", "Of 161 random states and tops on covered faces, a search twice as long from another seed found one lower by over 0.1 eV for 29 (18%), by 1.12 eV at most, and only a higher one for 25. It found one for 1 of the 2 that had none.", "In 14 random cases with no spin in the narrower cells, VASP's r²SCAN+rVV10 gave the saddles' heights over their two ends within 0.008 eV of this program's on average (1.0% of their mean size), and 0.04 eV at worst."], "outcome": "The top is a saddle that was converged on DFT's forces, with a negative curvature along its mode. DFT relaxations from its two sides gave the structures before and after it. Those could stop at 0.05 eV/Å, so either may be a shelf and no true minimum.", "top_above_the_reactants_eV": {"covered": {"rev-vdW-DF2": 0.25, "r²SCAN+rVV10": 0.28, "optB88-vdW": 0.28, "RPBE": 0.14, "range": "0.14 eV, 59% of their mean size (0.03 eV without RPBE)"}, "clean": {"rev-vdW-DF2": 0.56, "r²SCAN+rVV10": 0.57, "optB88-vdW": 0.51, "RPBE": 0.4}}, "top_above_the_free_molecule_eV": {"covered": {"rev-vdW-DF2": -1.58, "r²SCAN+rVV10": -2.11, "optB88-vdW": -1.73, "RPBE": 1.36, "range": "3.47 eV, 205% of their mean size (0.53 eV without RPBE)", "signs": "differ, but only by RPBE's"}, "clean": {"rev-vdW-DF2": -3.32, "r²SCAN+rVV10": -3.88, "optB88-vdW": -3.42, "RPBE": -2.01}}, "rise_of_the_top_from_the_clean_face_eV": {"rev-vdW-DF2": 1.74, "r²SCAN+rVV10": 1.77, "optB88-vdW": 1.7, "RPBE": 3.37, "range": "1.67 eV, 78% of their mean size (0.07 eV without RPBE)", "signs": "agree"}, "entrance": "PET-MAD pressed the molecule through the layer onto the slab and lifted it off in several ways, and DFT relaxed only the highest point of the lowest one or two, with the height of its centre held and springs that keep its bonds from stretching far, which can raise it. A point whose layer then moved by over 0.8 Å is passed over, so the easiest way in may be lower. It lay 5.5 Å from the slab, and at -0.13 eV against the free molecule in rev-vdW-DF2. So no clear barrier over the gas was seen, but the potential may hide one further in.", "rates": {"about": "By transition-state theory, at kT/h over the highest in free energy of the top and the two sides, with no tunnelling, diffusion or count of equivalent paths. Where two fragments meet, a constant is per site, and is to be multiplied by both coverages. The adsorbate's atoms vibrate harmonically on a rigid slab, with imaginary modes and those under 50 cm⁻¹ raised to that, which understates the entropy of what is loosely bound. They leave out the layer's own vibrations and the entropy of its arrangements. The products apart have no energy here, so no rise to them is counted.", "°C": [200, 300, 400], "forward": {"rev-vdW-DF2_zero_point_change_to_the_top_eV": 0.0, "rev-vdW-DF2_prefactor_over_the_top_at_300_°C_per_s": "7.4e+12", "log10_rate_constant_per_s": {"rev-vdW-DF2": [10.2, 10.7, 11.0], "r²SCAN+rVV10": [9.8, 10.4, 10.8], "optB88-vdW": [9.8, 10.3, 10.7], "RPBE": [11.3, 11.6, 11.8], "range": [1.5, 1.3, 1.1], "range_without_RPBE": [0.4, 0.4, 0.3]}}, "from_the_gas": {"about": "Of an ideal gas that is trapped at every collision, and then either leaves or takes this step, on 15 sites a nm². It assumes a free way to where the path begins, which may be a ready hole in the layer, so the real chance may be orders of magnitude lower.", "collisions_per_site_and_s_at_10_Pa": [4800.0, 4400.0, 4100.0], "log10_chance_per_collision_if_the_way_in_is_free": {"rev-vdW-DF2": [0.0, 0.0, 0.0], "r²SCAN+rVV10": [0.0, 0.0, 0.0], "optB88-vdW": [0.0, 0.0, 0.0], "RPBE": [-21.2, -18.5, -16.5], "range": [21.2, 18.5, 16.5], "range_without_RPBE": [0.0, 0.0, 0.0]}}}, "in_rev-vdW-DF2": {"apart": {"Pt(CH2CHCH2)2*": "Pt to 2 Pt and 1 Si; C to 1 Si (×2)"}, "along_the_path": {"before": {"eV_against_the_top_on_the_structures_mesh": -0.13, "parting_Pt1–C2_Å": 2.15, "bonded": "Pt to 2 Pt; C to 1 Si (×2)"}, "top": {"eV_against_the_top_on_the_structures_mesh": 0.0, "parting_Pt1–C2_Å": 2.6, "bonded": "Pt to 2 Pt and 1 Si; C to 1 Si (×2)"}, "after": {"eV_against_the_top_on_the_structures_mesh": -0.61, "parting_Pt1–C2_Å": 4.69, "bonded": "Pt to 4 Pt and 2 Si; C to 1 Si (×2)"}}, "at_the_top": {"bonds_to_the_slab_Å": {"Pt1–Pt(s)": [2.73, 2.9], "Pt1–Si(s)": [2.98], "C7–Si(s)": [1.9], "C15–Si(s)": [1.91]}, "own_bonds_Å": {"C2–C5": 1.36, "C5–C7": 1.48, "Pt1–C10": 2.14, "Pt1–C13": 2.17, "C10–C13": 1.41, "C13–C15": 1.51}, "bader_charge_e": -1.32, "bader_charges_e": {"Pt1": -0.06, "C2": -0.07, "C5": -0.04, "C7": -0.63, "C10": -0.08, "C13": -0.05, "C15": -0.62}, "work_function_eV": {"the_layer_alone": 3.67, "with_it": 3.54}, "wavenumbers_cm-1": "73i 51 64 102 146 159 178 188 235 246 274 382 391 409 468 569 578 656 677 724 790 876 884 917 938 951 972 1022 1028 1074 1088 1158 1172 1227 1289 1361 1366 1379 1421 1468 1576 2933 2983 2988 3020 3024 3026 3047 3099 3107 3187", "to_the_nearest_spectators_Å": ["H8–H(l) 1.95", "H6–H(l) 1.97", "H17–H(l) 2.18"], "structure_Å": "Pt1 0.00 0.00 1.09; C2 -1.11 -1.42 2.96; H3 -1.37 -0.56 3.57; H4 -0.22 -1.96 3.27; C5 -2.02 -2.00 2.14; H6 -1.76 -2.95 1.66; C7 -3.33 -1.44 1.76; H8 -4.16 -2.05 2.13; H9 -3.47 -0.41 2.13; C10 1.41 1.15 2.23; H11 0.91 1.79 2.96; H12 2.07 1.68 1.53; C13 1.61 -0.21 2.53; H14 1.25 -0.56 3.50; C15 2.67 -1.06 1.88; H16 2.58 -2.12 2.19; H17 3.69 -0.73 2.14; Pt(s) -1.58 -0.26 -1.11; Pt(s) 0.04 2.12 -0.88; Si(s) 2.54 -1.08 -0.02; Si(s) -3.53 -1.44 -0.12; H(l) -5.40 -2.94 3.34; H(l) 0.00 -3.64 2.24; H(l) 3.87 1.18 3.19"}}, "notes": ["Pt(CH2CHCH2)2* is bound differently on the clean face (Pt to 2 Pt and 1 Si; C to 1 Si (×2)), so the two faces' values are of unlike states.", "In RPBE the reactant lies above the free molecule at this structure, so barriers and rates from that state mean little there."], "run_times": ["a search for a fragment's layers with the learned potential PET-MAD (204 atoms): 10,237 s on 16 vCPUs (AMD EPYC).", "anneals by molecular dynamics, and relaxations with a learned potential, and not DFT (150 atoms): 107 s on one shared H100.", "relaxations with a learned potential, and not DFT (150 atoms): 2 s on one shared H100.", "rev-vdW-DF2 relaxation of a slab in our DFT code, 4 runs (150 atoms): 152 to 258 s each on 16 vCPUs (AMD EPYC).", "rev-vdW-DF2 single point on a slab in our DFT code, with a search for lower electronic states, 3 runs (150 to 167 atoms): 56 to 573 s each on 16 vCPUs (AMD EPYC, Intel Xeon).", "a search for a fragment's poses with the learned potential PET-MAD (113 atoms): 1,345 s on 16 vCPUs (AMD EPYC).", "a search for a step's saddles with the learned potential PET-MAD, 2 runs (113 to 167 atoms): 1,325 to 4,023 s each on 16 vCPUs (AMD EPYC, Intel Xeon).", "a search for a fragment's poses among spectators with the learned potential PET-MAD (167 atoms): 2,453 s on 16 vCPUs (AMD EPYC).", "rev-vdW-DF2 search for a saddle and its ends in our DFT code, with the learned potential PET-MAD choosing the steps (167 atoms): 1,350 s on 16 vCPUs (Intel Xeon).", "r²SCAN+rVV10 single point on a slab in our DFT code, with a search for lower electronic states, 2 runs (150 to 167 atoms): 172 to 190 s each on 16 vCPUs (AMD EPYC).", "optB88-vdW single point on a slab in our DFT code, with a search for lower electronic states, 2 runs (150 to 167 atoms): 62 to 79 s each on 16 vCPUs (AMD EPYC, Intel Xeon).", "RPBE single point on a slab in our DFT code, with a search for lower electronic states, 2 runs (150 to 167 atoms): 40 to 51 s each on 16 vCPUs (AMD EPYC).", "rev-vdW-DF2 force constants of an adsorbate by finite differences in our DFT code, 3 runs (167 atoms): 1,139 to 2,151 s each on 16 vCPUs (Intel Xeon)."]}